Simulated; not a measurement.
{"formula": "GaV2O5", "space_group": "P-1", "property": "surface energy and band edges", "of": {"face": "(0 0 1)", "termination": "half a plane of O, with 2 O at 0.91 Å and GaVO2 at 1.02 Å beneath it as cut"}, "method": {"name": "r²SCAN on a slab", "program": "dft", "known_error": "We haven't tested such a face's values against measurement."}, "notes": ["The slab was started in the crystal's magnetic order, and no other was tried at the face.", "The surface stress is rough: in our test on one face of a metal, it went from 0.8 to 1.9 N/m with the mesh and the thickness.", "The moments are sizes, for each element's outermost atoms, however deep those lie. Each is within a sphere whose radius is about 0.4 of its atom's shortest bond, so a change in that bond at the face changes the value by that alone.", "The cut leaves half of one plane on each side, and a face that ends in a whole plane can have very different values.", "The cut breaks 11.3 V–O (2.02 to 2.11 Å) and 3.8 Ga–O (1.99 Å) bonds per nm², for the two new faces together.", "The slab's atoms weren't shaken in DFT, so any distortion that orders the orbitals at the face may have been missed. In our tests with a U on six faces whose ions have a choice of orbitals, shaking lowered two surface energies, by 12 and 23%.", "The remaining notes are on the crystal's structure and ground state.", "r²SCAN can choose the wrong magnetic order, or give one to a crystal that really has none."], "caution": "Some of these results are doubtful; see the notes after them.", "structure": {"cell": {"a": 5.992, "b": 8.985, "c": 9.774, "alpha": 94.9, "beta": 107.94, "gamma": 99.59}, "sites": [["Ga", "2i", 0.0596, 0.6888, 0.2755], ["Ga", "2i", 0.21, 0.6187, 0.6129], ["Ga", "2i", 0.4395, 0.3114, 0.7236], ["V", "1a", 0, 0, 0], ["V", "1d", 0.5, 0, 0], ["V", "2i", 0.0671, 0.9701, 0.6509], ["V", "2i", 0.1368, 0.646, 0.9484], ["V", "2i", 0.2874, 0.3787, 0.3851], ["V", "2i", 0.3666, 0.3529, 0.0521], ["V", "2i", 0.4327, 0.0303, 0.3498], ["O", "2i", 0.0075, 0.2406, 0.3903], ["O", "2i", 0.0601, 0.3998, 0.9182], ["O", "2i", 0.0833, 0.5438, 0.4001], ["O", "2i", 0.115, 0.0224, 0.2179], ["O", "2i", 0.1465, 0.1981, 0.6934], ["O", "2i", 0.1873, 0.3781, 0.1843], ["O", "2i", 0.2056, 0.8466, 0.9886], ["O", "2i", 0.2496, -0.0002, 0.4992], ["O", "2i", 0.2919, 0.1514, 0.0105], ["O", "2i", 0.3161, 0.6259, 0.8179], ["O", "2i", 0.3539, 0.8013, 0.3069], ["O", "2i", 0.3854, 0.978, 0.7819], ["O", "2i", 0.4117, 0.4585, 0.6003], ["O", "2i", 0.4413, 0.6002, 0.0826], ["O", "2i", 0.4956, 0.7595, 0.6091]], "relaxed_in": "r²SCAN", "starting_structure": "a calculated one from the Materials Project", "slab": {"atoms": 192, "thickness_A": 18.4, "surface_cell": {"a": 5.99, "b": 17.97, "gamma": 99.6}}}, "values": {"surface_energy_J_per_m2": 0.79, "ionisation_energy_eV": null, "electron_affinity_eV": null, "work_function_eV": 4.92, "tensile_surface_stress_averaged_over_directions_N_per_m": 0.4, "outer_atoms_move_out_from_slab_middle_A": {"O": -0.26}, "moment_within_spheres_of_topmost_atoms_μB": {"V": 0.99}, "their_moment_within_spheres_in_the_crystal_μB": {"V": 1.3}}, "ground_state": {"method": "r²SCAN", "program": "dft", "energy_above_hull_meV_per_atom": 11, "magnetic_order": "antiferromagnetic"}, "notes_on_the_results": {"notes": ["The slab has next to no gap. That may be because its faces have states of their own, but also because its d or f electrons have filled other orbitals than in the crystal, so all its values are doubtful.", "A thicker slab gave no result, so no band edges are given, and its other values are from one thin slab alone. A run needed more time or memory than it was given.", "In r²SCAN+U (U = 1 eV on V) the crystal has a gap of 0.12 eV. Here it's relaxed and cut without the U, which our slabs keep only for closed shells, or for magnets with a clear gap. The slab's d or f electrons may still have settled in other orbitals than the crystal's, which isn't checked directly.", "The slab is bare and stoichiometric. A learned potential (PET-OMat) chose its cut and starting positions, from which r²SCAN relaxed it. A reconstruction may have been missed.", "Another cut of this face, which the learned potential puts about as low or lower, wasn't calculated to the end or failed a check.", "The remaining notes are on the crystal's structure and ground state.", "Without a U, the gap in r²SCAN of a compound with moments on an open d shell can be several times too narrow."]}, "run_times": {"this_property": ["The learned potential PET-OMat, first guess at the structure, which DFT may not use (96 atoms): 17 s on 4 vCPUs (AMD EPYC).", "The learned potential PET-OMat, screening and relaxations of candidate slabs, 5 runs: from 12 s (at most 96 atoms) to 15 min (at most 200 atoms, 6 faces) on 16 vCPUs (AMD EPYC), summing to 31 min.", "r²SCAN single point, 6 runs (spin-polarised, cell with vacuum): from 11 min (288 atoms, 10 k-points) to 52 min (288 atoms, 30 k-points) on 32 vCPUs, summing to 2.4 h.", "r²SCAN single point, 9 runs (spin-polarised): from 92 s (96 atoms, 40 k-points) to 18 min (288 atoms, 10 k-points, cell with vacuum) on 16 vCPUs (AMD EPYC), summing to 68 min.", "r²SCAN single point, out of memory, 3 runs (288 atoms, spin-polarised, cell with vacuum): from 22 s (40 k-points) to 54 s (30 k-points) on 16 vCPUs (AMD EPYC), summing to 1.8 min.", "r²SCAN relaxation in a fixed cell, 5 runs (spin-polarised, cell with vacuum): from 7.4 min (96 atoms, 8 k-points, 14 steps) to 25 min (192 atoms, 8 k-points, 10 steps) on 16 vCPUs (AMD EPYC), summing to 77 min.", "r²SCAN relaxation in a fixed cell, 6 runs (spin-polarised, cell with vacuum): from 11 min (192 atoms, 21 k-points, 6 steps) to 30 min (288 atoms, 21 k-points, 7 steps) on 32 vCPUs, summing to 2.0 h.", "r²SCAN single point with band energies, 3 runs (spin-polarised): from 19 s (96 atoms, 6 k-points, bands at 1 k-point) to 24 min (288 atoms, 10 k-points, bands at 14 k-points, cell with vacuum) on 16 vCPUs (AMD EPYC), summing to 25 min.", "HSE06 single point with band energies, 2 runs (96 atoms, 6 k-points, bands at 3 k-points, spin-polarised): 2.8 to 4.5 min each on 32 vCPUs.", "PBEsol+U single point, 2 runs (96 atoms, 3 k-points, spin-polarised): 15 to 21 s each on 16 vCPUs (AMD EPYC).", "PBEsol+U search for the lowest filling of the orbitals (96 atoms, 3 k-points, spin-polarised, light settings): 12 min on 16 vCPUs (AMD EPYC).", "HSE06 single point (96 atoms, 8 k-points, spin-polarised, cell with vacuum): 19 min on 32 vCPUs (AMD EPYC).", "Together these used 215 vCPU-hours.", "These runs were for 5 cuts of its faces together."]}}